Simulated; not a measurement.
{"formula": "Sr2I3Br", "space_group": "C2/m", "property": "band gap", "method": {"name": "HSE06, without phonons or spin–orbit coupling, but for the values that name the coupling", "program": "dft"}, "notes": ["The change that spin–orbit coupling makes to the gap is from HSE06 made self-consistent with it.", "Coordinates of k are in the reciprocal axes of the conventional cell."], "structure": {"cell": {"a": 18.447, "b": 4.862, "c": 12.352, "beta": 116.01}, "sites": [["Sr", "4i", 0.112, 0, 0.4258], ["Sr", "4i", 0.357, 0, 0.1696], ["I", "4i", 0.1577, 0, 0.0188], ["I", "4i", 0.2796, 0, 0.3857], ["I", "4i", 0.4471, 0, 0.7732], ["Br", "4i", 0.0734, 0, 0.6546]], "relaxed_in": "r²SCAN+rVV10", "starting_structure": "a calculated one from the Alexandria database"}, "values": {"band_gap_eV": 4.84, "gap_type": "indirect, but nearly direct", "valence_top_at": "Γ", "conduction_bottom_at": "zone-boundary point k = (1, 0, 0)", "least_direct_gap_eV": 4.86, "least_direct_gap_at": "Γ", "band_gap_with_spin_orbit_eV": 4.56, "least_direct_gap_with_spin_orbit_eV": 4.58}, "ground_state": {"method": "r²SCAN+rVV10", "program": "dft", "energy_above_hull_meV_per_atom": 25, "band_gap_eV": 4.23, "band_gap_with_spin_orbit_eV": 3.98, "magnetic_order": "none"}, "notes_on_the_results": {"on_the_method": {"known_error": "In our tests on ten ionic halides to which it gave 4 to 6 eV, HSE06 was 1.1 to 2.6 eV narrower than the measured band gap."}}, "run_times": {"this_property": ["HSE06 single point with band energies (12 atoms, 16 k-points, bands at 6 k-points): 58 s on 16 vCPUs (Intel Xeon).", "HSE06 single point (12 atoms, 12 k-points): 18 s on 16 vCPUs (Intel Xeon).", "HSE06+SOC single point (12 atoms, 12 k-points): 62 s on 16 vCPUs (Intel Xeon).", "Together these used 37 vCPU-minutes."]}}